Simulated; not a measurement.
{"formula": "TiRuIrAl", "space_group": "F-43m", "property": "spin–orbit splittings at the band edges", "method": {"name": "r²SCAN with spin–orbit coupling", "program": "dft", "known_error": "In our tests on 11 semiconductors with no atom heavier than tellurium, r²SCAN's split-off energies were typically 5% under the measured ones (in Carrier and Wei, arXiv:cond-mat/0403409), while its gaps are usually too narrow, and its spin splittings have had only one test against measurement (Sakano et al., arXiv:1205.3005)."}, "notes": ["The bands, and so the gap, were made self-consistent with spin–orbit coupling, with no atom moved.", "Coordinates of k are in the reciprocal axes of the conventional cell.", "The remaining notes are on the crystal's structure and ground state.", "In an intermetallic compound, boride, carbide or silicide of a transition metal, the gap in r²SCAN can be too wide as well as too narrow."], "caution": "Some of these results are doubtful; see the notes after them.", "values": {"r²SCAN_gap_without_the_coupling_eV": 0.34, "r²SCAN_gap_with_the_coupling_eV": 0.29, "valence_top_at": "near k = (0.02, 0.02, 0.01)", "conduction_bottom_at": "X", "valence_split_off_energy_eV": 0.19, "valence_spin_splitting_meV": 27, "conduction_spin_splitting_meV": 0, "conduction_spin_splitting_coefficient_α_eV_Å": "under 0.05"}, "structure": {"cell": {"a": 6.061}, "sites": [["Ti", "4a", 0, 0, 0], ["Ru", "4c", 0.25, 0.25, 0.25], ["Ir", "4d", 0.75, 0.75, 0.75], ["Al", "4b", 0.5, 0.5, 0.5]], "relaxed_in": "r²SCAN", "starting_structure": "a calculated one from the Open Quantum Materials Database"}, "ground_state": {"method": "r²SCAN", "program": "dft", "energy_above_hull_meV_per_atom": 0, "magnetic_order": "none"}, "notes_on_the_results": {"notes": ["In so narrow a gap the coupling may have inverted the bands, which this calculation doesn't check.", "Without the coupling, the valence edge at Γ is a threefold level. With it, the edge there is fourfold, counting spins, and a twofold level lies 191 meV lower, which is the split-off energy.", "Without the coupling, the conduction edge isn't a threefold level that lies clear of the other bands, so it gets no split-off energy.", "Spins at the valence edge: the band's two branches lie 27 meV apart. The edge lies 0.031 Å⁻¹ from Γ, where time reversal makes them meet, and 20 meV higher than the band there. At Γ the level is fourfold, or nearly, so no one linear coefficient describes it. In the directions that were tried, a step of 0.004 Å⁻¹ parts the two levels nearest the gap as an α of up to 0.44 eV Å would, which doesn't count.", "Spins at the conduction edge: the band's two branches lie within 1 meV of each other. Near X they have no splitting that is linear in k, or one with a coefficient under 0.05 eV Å."]}, "run_times": {"this_property": ["r²SCAN+SOC single point with band energies (4 atoms, 7×7×7 k-mesh, with a search for the band edges over many further k-points): 13 s on 4 vCPUs (AMD EPYC)."]}}